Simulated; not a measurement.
{"formula": "K2ZnO2", "space_group": "Ibam", "property": "effective masses", "method": {"name": "r²SCAN without spin–orbit coupling or phonons, as the bare bands' conductivity masses, averaged over each edge's carriers at 300 K", "program": "The DFT code and BoltzTraP2 26.3.1", "known_error": "We have no test on bands as narrow as its holes', whose masses depend strongly on the functional, and whose real carriers often hop as small polarons, while in our tests the electrons' masses of 12 semiconductors were 8% off HSE06's."}, "notes": ["A carrier's mass is the harmonic mean over directions.", "The distance to the next band is the least at one k-point, among the states within 0.1 eV of the edge.", "The remaining notes are on the crystal's structure and ground state.", "The gap in r²SCAN is typically 20 to 30% too narrow, by our tests."], "values": {"electron_mass_mₑ": 0.39, "electron_masses_by_direction_mₑ": {"along c": 0.36, "along a": 0.39, "along b": 0.45}, "electron_density_of_states_mass_mₑ": 0.39, "effective_density_of_conduction_states_at_300_K_per_cm3": 6.1e+18, "conduction_bottom_at": "Γ", "distance_to_the_next_conduction_band_eV": 3.25, "hole_mass_mₑ": 5.3, "hole_masses_by_direction_mₑ": {"along b": 3.1, "along c": 6.4, "along a": 12}, "hole_density_of_states_mass_mₑ": 7.7, "effective_density_of_valence_states_at_300_K_per_cm3": 5.3e+20, "valence_top_at": "Γ", "distance_to_the_next_valence_band_eV": 0.12}, "structure": {"cell": {"a": 5.952, "b": 10.438, "c": 5.373}, "sites": [["K", "8j", 0.1372, 0.3475, 0], ["Zn", "4a", 0, 0, 0.25], ["O", "8j", 0.1854, 0.0957, 0]], "relaxed_in": "r²SCAN", "starting_structure": "a calculated one from the Materials Project"}, "ground_state": {"method": "r²SCAN", "program": "dft", "energy_above_hull_meV_per_atom": 0, "magnetic_order": "none"}, "run_times": {"this_property": ["r²SCAN single point with band energies, 4 runs (10 atoms, 72 k-points): from 7 s (bands at 1 k-point) to 14 s (bands at 109 k-points) on 4 vCPUs (AMD EPYC), summing to 42 s.", "r²SCAN single point with band energies, 3 runs (10 atoms, 72 k-points): from 8 s to 11 s (both of those: bands at 320 k-points) on 16 vCPUs (AMD EPYC), summing to 28 s.", "BoltzTraP2, band interpolation and Boltzmann transport (10 atoms, 5 bands, 475 irreducible k-points): 16 s on 4 vCPUs (AMD EPYC).", "Together these used 11 vCPU-minutes."]}}